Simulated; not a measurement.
{"formula": "LiTaO3", "space_group": "Pnma", "property": "point defect", "of": {"defect": "Ta on Li's site"}, "method": {"name": "HSE06 supercell at one k-point, with the atoms held where r²SCAN left them after a search in PBEsol, and corrected for its size", "program": "VASP 6.6.1, with our DFT code for the band gap and the permittivities, and pydefect 0.10.1 for the correction"}, "notes": ["Charges from +4 to +2 were calculated, in a supercell of 80 atoms whose images lie 9.9 Å apart. There, at one mean-value k-point, away from Γ, VASP relaxed twelve defect structures with PBEsol, and then, with r²SCAN, the best at each charge that the defect held. A relaxation stops, often at its first step in the second functional, once it is predicted to gain under 4 meV more in the first or 8 meV in the second, and that gain is counted. One that runs out of steps may have up to 50 meV left. The size correction (after Kumagai and Oba) uses a static permittivity of 19 to 76 by axis.", "Where Ta has a partly filled d or f shell, its levels are less sure, since its structures and spins come from semilocal functionals, and a hybrid too can misplace such a shell.", "Each charge's spin was chosen at a k-point that splits degenerate levels, and in PBEsol unless another came close there, so a higher one may be the true one. Only the nearest neighbours are listed, so longer bonds may be left out.", "In such a compound of Ta, HSE06's gap may be too wide as well as too narrow, and the levels' depths err with it.", "The remaining notes are on the crystal's structure and ground state.", "In a wide-gap oxide of Ti, V, Nb, Ta, Mo or W, the gap in r²SCAN is typically 0 to 15% below the measured edge of absorption, by our tests."], "caution": "Some of these results are doubtful; see the notes after them.", "structure": {"cell": {"a": 5.076, "b": 8.499, "c": 4.702}, "sites": [["Li", "4a", 0, 0, 0], ["Ta", "4c", 0.0564, 0.25, 0.4431], ["O", "4c", 0.3917, 0.25, 0.6924], ["O", "8d", 0.2022, 0.6023, 0.7068]], "relaxed_in": "r²SCAN", "starting_structure": "a calculated one from the Materials Project"}, "values": {"host_band_gap_eV": 4.24, "stable_charges": null, "transition_levels": [{"charges": "+4/+3", "above_valence_band_eV": 3.12, "below_conduction_band_eV": 1.12}, {"charges": "+3/+2", "above_valence_band_eV": 3.71, "below_conduction_band_eV": 0.53}, {"charges": "+2/+1", "above_valence_band_eV": null, "below_conduction_band_eV": null}, {"charges": "+1/0", "above_valence_band_eV": null, "below_conduction_band_eV": null}]}, "ground_state": {"method": "r²SCAN", "program": "our DFT code", "energy_above_hull_meV_per_atom": 111, "magnetic_order": "none"}, "notes_on_the_results": {"notes": ["VASP then ran HSE06 on three of the defect's structures and on the perfect cell, with the atoms held. Those are the states that were stable in r²SCAN or might become so, with any other spin that lay lowest in PBEsol but that neither of the two could hold, and the hybrid hasn't tested any other charge. The valence-band top is the perfect cell's highest level, moved by r²SCAN's step from its k-point to the true top, and the gap of 4.2 eV is HSE06's by our DFT code. These values leave out spin–orbit coupling, which hardly changes the ground state's gap.", "As the Fermi level rises through the gap, the defect's charge seems to go from +4 to +3, then +2, then +1, then 0. (+4/+3) lies 3.12 eV above the valence-band top and 1.12 eV below the conduction-band bottom. (+3/+2) lies 3.71 eV above the valence-band top and 0.53 eV below the conduction-band bottom. (+2/+1) isn't settled: at a charge of +1, its electron might trap itself in so polar a crystal, and no distortion that would trap it was calculated. (+1/0) isn't settled: at a charge of +1, its electron might trap itself in so polar a crystal, and no distortion that would trap it was calculated. It isn't known whether the defect can turn negative.", "Counting from the valence-band top, the study from r²SCAN's energies, in the same gap, has (+4/+3) at 3.14 eV; (+3/+2) at 3.64 eV; (+2/+1) not settled; (+1/0) not settled. Not all of that study's levels are settled.", "At a charge of +4, it has 7 O at 1.95 to 2.18 Å, where Li had 4 O at 1.93 to 2.00 Å, and lies 0.4 Å off the site, and one O atom has moved 0.7 Å towards the defect's site. At a charge of +3, with one unpaired electron and 62% of the atoms' spin on one Ta, it has 7 O at 2.00 to 2.23 Å, where Li had 5 O at 1.93 to 2.37 Å, and lies 0.4 Å off the site. At a charge of +2, it has 7 O at 2.01 to 2.27 Å, where Li had 4 O at 1.93 to 2.00 Å, and lies 0.4 Å off the site.", "The remaining notes are on the crystal's structure and ground state.", "The crystal lies 111 meV per atom above another structure of this formula, a measured one (COD 2101846) in space group R3c."], "on_the_method": {"known_error": "This sort of defect wasn't checked systematically, but donors' levels deeper than 0.1 eV were 0.3 eV from measured ones on average, and anion vacancies' 0.5 eV."}}, "run_times": {"this_property": ["Our DFT code, r²SCAN single point (20 atoms, 48 k-points): 11 s on 4 vCPUs (AMD EPYC).", "Our DFT code, HSE06 single point (20 atoms, 32 k-points): 26 s on 16 vCPUs (AMD EPYC).", "Our DFT code, r²SCAN single point with band energies (20 atoms, 108 k-points, bands at 4 k-points): 16 s on 4 vCPUs (Intel Xeon Platinum 8488C).", "Our DFT code, r²SCAN DFPT Γ-point phonons, permittivity and Born charges with their ground state (20 atoms, 48 k-points, 192-point k-mesh for the field's response in a reduced basis): 4.0 min on 16 vCPUs (AMD EPYC).", "pydefect, finite-size charge corrections, 18 runs: 2 to 3 s each on 4 vCPUs, summing to 43 s.", "Its runs, timed or not, include those on the perfect crystal, and the semilocal search for the defect's structures."]}}